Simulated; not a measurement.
{"formula": "LaCu2Sn2", "space_group": "C2/m", "property": "relaxed structure and formation energy", "method": {"name": "r²SCAN", "program": "dft", "known_error": "On alloys and other crystals with few anions or none in our tests, it missed measured formation enthalpies by 0.05 eV per atom and volumes by 1.5% on average. Its competing phases and elements may have used any of our builds. Put on one zero, their energies agreed within 0.13 meV per atom in nine of ten, but about one magnetic run in fifty ended in another state."}, "notes": ["A learned potential took the relaxation's first steps, and DFT finished it. No distortion of lower symmetry was looked for, except any that an order of spins or orbitals brings, so the crystal may be unstable against one.", "The values with spin–orbit coupling rest on a further run, with no atom moved. All the others leave it out.", "The hull is built from a list of measured and predicted phases of these elements, in the same method. Most of those were relaxed by a learned potential and then loosely by DFT, which in a few left the potential's cell as it was.", "In our tests the cohesive energies of 22 transition metals missed by 0.4 eV per atom on average, and a compound carries its elements' errors in proportion.", "The states at the Fermi level are averaged over about 0.1 eV.", "The formation energy is relative to double hcp La, fcc Cu and grey Sn.", "r²SCAN puts grey tin, the reference for Sn, about 0.1 eV per atom too far below white tin, the metal (against the real difference in Mehl et al., arXiv:2010.07168). So a metal's formation energy can be about 0.1 eV too high for each Sn atom, as our fit to measured intermetallics also finds, with a wide scatter. That changes its energy above the hull only where elemental Sn is a competing phase."], "structure": {"cell": {"a": 11.291, "b": 4.356, "c": 4.68, "beta": 110.25}, "sites": [["La", "2a", 0, 0, 0], ["Cu", "4i", 0.2534, 0, 0.8435], ["Sn", "4i", 0.3622, 0, 0.4287]], "relaxed_in": "r²SCAN", "before_relaxation": {"source": "a calculated one from the Alexandria database", "space_group": "C2/m", "cell": {"a": 11.333, "b": 4.394, "c": 4.723, "beta": 110.63}, "sites": [["La", "2a", 0, 0, 0], ["Cu", "4i", 0.2531, 0, 0.8448], ["Sn", "4i", 0.3624, 0, 0.4325]]}}, "values": {"formation_energy_eV_per_atom": -0.508, "energy_above_hull_meV_per_atom": 0, "cohesive_energy_eV_per_atom": 4.16, "band_gap_eV": 0.0, "states_at_fermi_level_per_eV_per_atom": 0.28, "unenhanced_sommerfeld_coefficient_mJ_per_K2_per_mol_of_atoms": 0.66, "density_g_per_cm3": 7.74, "volume_Å3_per_atom": 21.6, "magnetic_order": "none", "formation_energy_with_spin_orbit_eV_per_atom": -0.509, "band_gap_with_spin_orbit_eV": 0.0, "states_at_fermi_level_with_spin_orbit_per_eV_per_atom": 0.28, "dimensions_of_bonding": 3, "is_polar": false, "nearest_neighbours_Å": {"Cu–Sn": 2.58, "La–Cu": 3.19}, "neighbours": {"La": "6 Cu (2 at 3.19 and 4 at 3.41 Å) and 8 Sn (4 at 3.38 and 4 at 3.65 Å) [2 more Sn at 3.88 Å]", "Cu": "4 Sn (1 at 2.58 and 3 at 2.63 Å), 2 Cu at 2.64 Å and 3 La (1 at 3.19 and 2 at 3.41 Å)", "Sn": "4 Cu (1 at 2.58 and 3 at 2.63 Å), 1 Sn at 2.95 Å and 4 La (2 at 3.38 and 2 at 3.65 Å) [2 more Sn at 3.57 Å]"}, "lowest_mixture_of_other_formulas": [{"formula": "LaCuSn2", "space_group": "Cmcm", "share_of_atoms": 0.8, "formation_energy_eV_per_atom": -0.598, "structure_is_by_analogy": true}, {"formula": "Cu", "share_of_atoms": 0.2}], "energy_above_that_mixture_meV_per_atom": -30}, "measured": ["Measured on LaCu2Sn2 (P4/nmm): volume 20.94 Å³/atom (diffraction)."], "notes_on_the_results": {"notes": ["Another structure of this formula, a measured one (COD 1524265) in space group P4/nmm, lies 8 meV per atom above the crystal.", "No lower state came from starting with parallel spins."]}, "run_times": {"relaxation_and_ground_state": ["The learned potential PET-MAD, first guess at the structure, which DFT may not use (5 atoms): 14 s on 4 vCPUs (AMD EPYC).", "r²SCAN single point, 5 runs (5 atoms): from 8 s (320 k-points, light settings) to 20 s (864 k-points) on 4 vCPUs (AMD EPYC), summing to 62 s.", "r²SCAN relaxation, 2 runs (5 atoms): 9 s (384 k-points, 6 steps) and 17 s (864 k-points, 5 steps) on 16 vCPUs (AMD EPYC).", "r²SCAN single point with band energies (5 atoms, 420 k-points, bands at 516 k-points): 10 s on 16 vCPUs (AMD EPYC).", "r²SCAN single point with density of states (5 atoms, 243 k-points, 1,944-point k-mesh for the density of states): 11 s on 16 vCPUs (AMD EPYC).", "r²SCAN+SOC single point with density of states (5 atoms, 243 k-points, 1,944-point k-mesh for the density of states): 25 s on 16 vCPUs (AMD EPYC).", "Together these used 24 vCPU-minutes."]}}